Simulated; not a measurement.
{"formula": "Zr3Au4Sn4", "space_group": "I-42m", "property": "orbital make-up of the electronic states", "method": {"name": "r²SCAN, with Löwdin's projections of the states", "program": "our DFT code", "known_error": "In our tests on 61 crystals, our DFT code and VASP agreed within 0.05 eV on a centre and 1 point on a share nine times in ten, but another choice of orbitals often changes a share by 10 to 60% of itself, and typically moves a centre by 0.1 eV, or by 0.3 for an early metal's d and 0.7 for a metal's p."}, "notes": ["Our DFT code projects the states on free atoms' orbitals, made orthogonal by Löwdin's method, and our own script averages over energy, so counts and shares are approximate.", "A shell's centre is the mean energy of the middle 80% of its filled states, over all its element's atoms, and its marks are the means around their 10% and 90% points. Its count includes its share of the bonds, so a formally empty shell has one too.", "Energies are from the valence-band top, and states are counted down to −12 eV, or −17 for Zr 4d, Sn 5s and Sn 5p. A shell may have gaps between its marks, so its centre is a mean and needn't be a level. Weight in a distant band can pull a mark far out, and the centre too.", "The shares of the highest filled and the lowest empty state are means over any states that are degenerate with them. Those within 0.3 eV can differ, since a flatter band nearby can outweigh that state.", "The rest of the states lies in shells that aren't named, such as most elements' outer s, or in no orbital, as between the atoms. Most metals' empty p shells aren't projected on, so their neighbours' counts and shares take in part of that weight.", "These states are calculated without spin–orbit coupling, which would split Au 5d and Sn 5p.", "The remaining notes are on the crystal's structure and ground state.", "In an intermetallic compound, boride, carbide or silicide of a transition metal, the gap in r²SCAN can be too wide as well as too narrow."], "structure": {"cell": {"a": 6.448, "c": 12.866}, "sites": [["Zr", "2a", 0, 0, 0], ["Zr", "4d", 0, 0.5, 0.25], ["Au", "8i", 0.2394, 0.2394, 0.1274], ["Sn", "4c", 0, 0.5, 0], ["Sn", "4e", 0, 0, 0.2651]], "relaxed_in": "r²SCAN", "starting_structure": "a calculated one from the Open Quantum Materials Database"}, "values": {"filled_shells": {"Zr 4d": {"electrons_per_atom": 3.0, "centre_eV": -2.41, "lower_mark_eV": -6.4, "upper_mark_eV": -0.5}, "Au 5d": {"electrons_per_atom": 9.5, "centre_eV": -5.52, "lower_mark_eV": -6.3, "upper_mark_eV": -4.4}, "Sn 5s": {"electrons_per_atom": 1.5, "centre_eV": -7.49, "lower_mark_eV": -9.2, "upper_mark_eV": -3.3}, "Sn 5p": {"electrons_per_atom": 3.1, "centre_eV": -2.6, "lower_mark_eV": -6.0, "upper_mark_eV": -0.7}}, "shares_within_0.3_eV_of_the_valence_band_top_percent": {"Zr 4d": 55, "Sn 5p": 32, "Au 5d": 3, "Sn 5s": 1, "the rest": 10}, "shares_within_0.3_eV_of_the_conduction_band_bottom_percent": {"Zr 4d": 55, "Sn 5p": 27, "Au 5d": 12, "Sn 5s": 1, "the rest": 5}, "shares_of_the_highest_filled_state_percent": {"Zr 4d": 57, "Sn 5p": 32, "Au 5d": 2, "the rest": 10}, "shares_of_the_lowest_empty_state_percent": {"Zr 4d": 50, "Sn 5p": 33, "Au 5d": 13, "the rest": 4}}, "ground_state": {"method": "r²SCAN", "program": "our DFT code", "energy_above_hull_meV_per_atom": 0, "magnetic_order": "none"}, "run_times": {"this_property": ["Our DFT code, r²SCAN single point with density of states (11 atoms, 5×5×5 k-mesh, 10×10×10 k-mesh for the density of states): 32 s on 16 vCPUs (AMD EPYC)."]}}